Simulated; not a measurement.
{"formula": "LiCo6P4", "space_group": "P-6m2", "property": "magnetic moments under pressure", "method": {"name": "r²SCAN, from cells of slightly less and more volume with the shape and atoms relaxed, at 0 K", "program": "dft", "known_error": "In our tests of r²SCAN on three strongly magnetic metals, the net moment's fall with pressure was within 12% of the measured one in two of them, but three times too small in YFe₂, and in 29 crystals whose d ln m/d ln V was 1 or more, another meta-GGA found no magnetic order in half, and typically differed by a factor of two in the rest."}, "notes": ["The remaining notes are on the crystal's structure and ground state.", "r²SCAN can give a metal moments that are too large, or that the real one lacks, and can choose the wrong order."], "values": {"log_moment_slope_with_log_volume": 3.77, "hydrostatic_bulk_modulus_GPa": 209}, "structure": {"cell": {"a": 6.481, "c": 3.316}, "sites": [["Li", "1a", 0, 0, 0], ["Co", "3j", 0.5359, 0.4641, 0], ["Co", "3k", 0.2006, 0.7994, 0.5], ["P", "1c", "1/3", "2/3", 0], ["P", "3k", 0.8183, 0.1817, 0.5]], "relaxed_in": "r²SCAN", "starting_structure": "a calculated one from the Materials Project"}, "ground_state": {"method": "r²SCAN", "program": "dft", "energy_above_hull_meV_per_atom": 0, "magnetic_order": "antiferromagnetic"}, "notes_on_the_results": {"notes": ["With 2% less and more volume (steps of 0.02 in ln V), and the shape and atoms relaxed, in the same magnetic order, the pressure changes by +4.38 and −3.97 GPa, which is a bulk modulus of 209 GPa. Each 1% of volume changes a by 0.30% and c by 0.39%.", "The integral of the spin density's size, which is 0.20 μB per atom, changes by −7.13% when squeezed and by +7.96% when stretched, so d ln m/d ln V is 3.77."]}, "run_times": {"this_property": ["r²SCAN relaxation in a fixed cell, 6 runs (22 atoms, 432 k-points, spin-polarised): from 1.7 min (2 steps) to 3.0 min (4 steps) on 16 vCPUs (AMD EPYC), summing to 13 min."]}}